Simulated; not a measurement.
{"material": "amorphous Dy₀.₇Hf₀.₃O₁.₆₅ on monolayer MoS₂", "family": "amorphous insulators on monolayer channels", "design": {"channel": "MoS2", "host": "Dy", "guest": "Hf", "share": 0.3, "nitrogen": 0}, "what": "one periodic stack of amorphous Dy₀.₇Hf₀.₃O₁.₆₅ and monolayer MoS₂, with two interfaces", "formula": "Dy28Hf12Mo12H8O70S24", "method": "A stack is periodic, with one perfect trigonal prismatic sheet of 12 formula units between the two faces of a film of the insulator. The film was melted and quenched alone by the learned potential PET-MAD, with every mass set to 25 u, and four hydrogens on each face, which extra anions balance (two H₂O in an oxide). Restraints kept it within 21 Å, the anions apart, and each hydrogen on an anion near its face. That potential, with D3's dispersion, laid the sheet on the film and set the stack's height. Then r²SCAN+rVV10 relaxed its atoms for up to about eight steps at Γ, and r²SCAN at one other k-point lined up the sheet and the film's middle by the potentials at their atoms. The insulator's edges are medians over 6 cells of the glass alone, which PET-MAD quenched and r²SCAN relaxed. They are from PBE0 with 1/ε∞ of exact exchange, in one snapshot of PET-MAD's zero-point and 300 K vibrations. The sheet is cut from the 2H crystal, as r²SCAN+rVV10 relaxes that. Its edges are the free sheet's in HSE06, each moved as spin–orbit coupling moves r²SCAN's. The code is our DFT code, but for the crystal, the spin–orbit shifts and the glass's ε∞, which are VASP's.", "check_against_measurements": {"summary": "This method failed its check, against 20 barriers for holes by photoemission on MoS₂ and WS₂ of one or more layers. A change of insulator was 1.31 eV off (root mean square), where 0.5 was allowed and predicting no change gives 1.28. The values were 1.0 eV off, and the worst, one each of TiO₂ and ZnO, 2.5 eV. Three changes of channel on silica were 0.95 eV off, against 0.57. Six conduction edges by internal photoemission were from 0.4 eV too low to 1.4 eV too high. These figures are from before hydrogen was tethered to the anions in the melt. The channel's gap, which the barrier for electrons subtracts, is unchecked, as are the density, the permittivity and the bonds.", "properties": {}}, "known_limit": "Where our DFT code holds a lanthanide's 4f shell in the core, it uses pslibrary's PAW files with an added f projector. That projector was set by agreement with VASP, so a repeat in VASP isn't wholly independent.", "caveats": ["The barriers rest on the dipoles of the film's faces, which the potential and the assumed amount of hydrogen set, and the standard errors leave that out. The potential feels no long-range field, and nothing keeps a film unpolarised. So a stack's barriers are for the film's middle, between faces whose own can differ by 2 eV. An insulator that is grown on a sheet may meet it quite differently, and its screening of the sheet's gap isn't included.", "A stack has a gap if r²SCAN gives it over 0.3 eV at its one k-point. The others are averaged in, and the mean is unsound if they are the majority.", "The learned potential treated Dy as Y. DFT has Dy with its 4f shell in the core, so the edges leave out any 4f levels.", "By our own rule, a cell is partly crystallised if its cations' strongest Bragg peak is over half a perfect crystal's. Glassy ones have 0.15 to 0.4 of it, and some lie between.", "The hybrid's gaps of these glasses can miss those of real films by about 2 eV either way. Silica's is 9.9 eV against a measured 8.9 (Afanas'ev and Stesmans, 2000).", "The quick quench leaves defects in some films, such as molecules of water, or silicon with under four anions."], "this_stack": {"electron_barrier_ev": 3.004, "hole_barrier_ev": 0.777, "r2scan_gap_at_one_k_point_ev": 1.654}, "mean_of_all_stacks": {"electron_barrier_ev": 3.273, "hole_barrier_ev": 0.509, "percent_with_a_gap": 100.0}, "partly_crystallised": false, "strongest_bragg_peak_of_the_cations": 0.33, "closest_pair_across_without_hydrogen": {"atoms": "S–O", "angstrom": 3.04}, "hydrogens_on_no_anion": 0, "oxygens_with_two_or_more_hydrogens": 0, "quench_ps": 13.8, "structure_from_learned_potential": {"lattice_angstrom": [[11.0, 0.0, 0.0], [-5.5, 9.526, 0.0], [0.0, 0.0, 24.441]], "sites_fractional": [["Mo", 0.1333, 0.6459, 0.0576], ["S", 0.8027, 0.3157, 0.9938], ["S", 0.8019, 0.3159, 0.1198], ["Mo", 0.301, 0.9801, 0.0561], ["S", 0.9691, 0.648, 0.9931], ["S", 0.9678, 0.6487, 0.1205], ["Mo", 0.1333, 0.1467, 0.0551], ["S", 0.8023, 0.8153, 0.993], ["S", 0.8025, 0.8146, 0.1204], ["Mo", 0.3013, 0.4821, 0.0558], ["S", 0.9652, 0.1478, 0.9933], ["S", 0.9693, 0.1475, 0.1202], ["Mo", 0.4693, 0.8142, 0.0576], ["S", 0.1322, 0.4801, 0.9935], ["S", 0.1357, 0.4805, 0.1206], ["Mo", 0.4688, 0.315, 0.0552], ["S", 0.1343, 0.9797, 0.9917], ["S", 0.1352, 0.9821, 0.1193], ["Mo", 0.6362, 0.6483, 0.0566], ["S", 0.3009, 0.3153, 0.9913], ["S", 0.2998, 0.3141, 0.1178], ["Mo", 0.8011, 0.9806, 0.0571], ["S", 0.4707, 0.6499, 0.9935], ["S", 0.4685, 0.6468, 0.1202], ["Mo", 0.6356, 0.1469, 0.0567], ["S", 0.3002, 0.8098, 0.9944], ["S", 0.3015, 0.815, 0.1205], ["Mo", 0.8022, 0.4824, 0.0566], ["S", 0.4697, 0.1471, 0.9926], ["S", 0.4679, 0.1483, 0.1194], ["Mo", 0.9684, 0.8143, 0.0563], ["S", 0.637, 0.4827, 0.9925], ["S", 0.6342, 0.4808, 0.1196], ["Mo", 0.9683, 0.3143, 0.0572], ["S", 0.6344, 0.9792, 0.9938], ["S", 0.6356, 0.9818, 0.1212], ["O", 0.7009, 0.1414, 0.8819], ["Dy", 0.2934, 0.1564, 0.5917], ["O", 0.8035, 0.6151, 0.4037], ["O", 0.5001, 0.3893, 0.356], ["O", 0.3702, 0.6751, 0.401], ["Hf", 0.2387, 0.953, 0.354], ["O", 0.2857, 0.5643, 0.8789], ["O", 0.81, 0.6137, 0.6596], ["Dy", 0.2658, 0.8978, 0.7222], ["Dy", 0.6526, 0.9326, 0.4901], ["O", 0.0579, 0.4574, 0.3764], ["O", 0.254, 0.1404, 0.3375], ["Hf", 0.9502, 0.5472, 0.6477], ["O", 0.7305, 0.1456, 0.765], ["Hf", 0.8375, 0.8098, 0.4233], ["Dy", 0.0221, 0.1163, 0.4992], ["O", 0.7355, 0.8017, 0.3573], ["O", 0.1299, 0.826, 0.8033], ["O", 0.9167, 0.1771, 0.6656], ["O", 0.9861, 0.6538, 0.5759], ["O", 0.995, 0.558, 0.8384], ["O", 0.1236, 0.27, 0.2911], ["Dy", 0.3396, 0.2262, 0.7374], ["O", 0.4997, 0.8394, 0.5551], ["O", 0.5649, 0.3431, 0.4591], ["Dy", 0.2095, 0.4621, 0.4374], ["O", 0.854, 0.019, 0.4363], ["Dy", 0.5291, 0.6157, 0.3831], ["Hf", 0.1606, 0.8949, 0.4876], ["O", 0.3105, 0.0, 0.4286], ["Dy", 0.8508, 0.2422, 0.4214], ["O", 0.8074, 0.9894, 0.557], ["O", 0.5653, 0.8535, 0.3036], ["O", 0.3987, 0.39, 0.5786], ["O", 0.4892, 0.1596, 0.5634], ["O", 0.0684, 0.9917, 0.6128], ["O", 0.3575, 0.7911, 0.7811], ["Dy", 0.4718, 0.5897, 0.5291], ["O", 0.2563, 0.8985, 0.5542], ["O", 0.7245, 0.1536, 0.5045], ["O", 0.6558, 0.6839, 0.5851], ["Dy", 0.9849, 0.3243, 0.7337], ["O", 0.6751, 0.918, 0.8273], ["Dy", 0.608, 0.8343, 0.6323], ["O", 0.3685, 0.9373, 0.8821], ["O", 0.0965, 0.6942, 0.459], ["Dy", 0.0174, 0.0972, 0.3523], ["Dy", 0.5311, 0.0036, 0.817], ["O", 0.2377, 0.5236, 0.5343], ["O", 0.2188, 0.1113, 0.5041], ["O", 0.9624, 0.8648, 0.5], ["Hf", 0.8452, 0.176, 0.5901], ["Dy", 0.33, 0.632, 0.7146], ["O", 0.4465, 0.0973, 0.7602], ["O", 0.9403, 0.07, 0.7643], ["O", 0.6452, 0.7333, 0.4659], ["O", 0.4075, 0.8403, 0.6655], ["Hf", 0.6725, 0.3935, 0.3879], ["O", 0.1416, 0.0182, 0.7286], ["O", 0.0558, 0.2377, 0.5744], ["Dy", 0.8873, 0.7895, 0.591], ["O", 0.557, 0.6832, 0.7141], ["Dy", 0.0705, 0.992, 0.817], ["Hf", 0.0165, 0.0613, 0.679], ["O", 0.1101, 0.4771, 0.656], ["Hf", 0.4324, 0.968, 0.5981], ["O", 0.64, 0.1972, 0.3827], ["Dy", 0.6277, 0.0762, 0.3089], ["O", 0.0366, 0.913, 0.3887], ["O", 0.3919, 0.9543, 0.3118], ["O", 0.2162, 0.2562, 0.6648], ["O", 0.4024, 0.4627, 0.4522], ["O", 0.3817, 0.5328, 0.3121], ["O", 0.8402, 0.4492, 0.3348], ["O", 0.6487, 0.0753, 0.6284], ["O", 0.1544, 0.5658, 0.2564], ["O", 0.0841, 0.6892, 0.7017], ["O", 0.398, 0.5882, 0.633], ["Dy", 0.9781, 0.3623, 0.2905], ["O", 0.9785, 0.3209, 0.8248], ["Dy", 0.7379, 0.8414, 0.7586], ["Dy", 0.573, 0.5311, 0.6551], ["O", 0.0111, 0.3252, 0.4832], ["Hf", 0.331, 0.337, 0.2974], ["O", 0.8496, 0.4136, 0.713], ["O", 0.1348, 0.7424, 0.3413], ["O", 0.7684, 0.2266, 0.2456], ["O", 0.8457, 0.4316, 0.4528], ["O", 0.8566, 0.1603, 0.3383], ["O", 0.8212, 0.8879, 0.6698], ["O", 0.2154, 0.4338, 0.7615], ["O", 0.4098, 0.3101, 0.231], ["Hf", 0.9843, 0.5953, 0.3875], ["Dy", 0.3479, 0.2392, 0.4327], ["Dy", 0.6312, 0.2086, 0.7029], ["O", 0.3642, 0.0596, 0.6555], ["O", 0.8634, 0.7787, 0.7981], ["Hf", 0.2195, 0.4116, 0.6087], ["Dy", 0.9335, 0.6427, 0.7702], ["O", 0.5441, 0.3531, 0.7001], ["O", 0.1425, 0.2354, 0.4176], ["Dy", 0.1831, 0.3436, 0.8454], ["Dy", 0.0271, 0.5222, 0.5202], ["Dy", 0.671, 0.3103, 0.5238], ["O", 0.0028, 0.1096, 0.8726], ["Hf", 0.8453, 0.114, 0.8354], ["O", 0.857, 0.3722, 0.5858], ["O", 0.2622, 0.2106, 0.8183], ["Dy", 0.2191, 0.7235, 0.853], ["Dy", 0.3287, 0.713, 0.3174], ["H", 0.7438, 0.2516, 0.2113], ["H", 0.4545, 0.3604, 0.1983], ["H", 0.6407, 0.8349, 0.3163], ["H", 0.1381, 0.6108, 0.2258], ["H", 0.3857, 0.9904, 0.9152], ["H", 0.7233, 0.2321, 0.8955], ["H", 0.9738, 0.4589, 0.8391], ["H", 0.3576, 0.5965, 0.9067]]}, "structure_after_r2scan": {"lattice_angstrom": [[11.0, 0.0, 0.0], [-5.5, 9.526, 0.0], [0.0, 0.0, 24.441]], "sites_fractional": [["Mo", 0.0708, 0.6409, 0.0588], ["S", 0.7388, 0.3094, 0.9939], ["S", 0.7379, 0.3092, 0.121], ["Mo", 0.2379, 0.975, 0.0577], ["S", 0.9063, 0.6429, 0.994], ["S", 0.9043, 0.6421, 0.1222], ["Mo", 0.0719, 0.1425, 0.057], ["S", 0.7391, 0.8097, 0.9941], ["S", 0.7398, 0.8099, 0.1222], ["Mo", 0.2386, 0.4756, 0.0581], ["S", 0.9043, 0.1419, 0.9938], ["S", 0.9066, 0.1427, 0.1218], ["Mo", 0.4055, 0.8095, 0.0591], ["S", 0.0718, 0.4755, 0.9942], ["S", 0.0713, 0.4736, 0.1223], ["Mo", 0.4049, 0.3087, 0.057], ["S", 0.0717, 0.9751, 0.9934], ["S", 0.0724, 0.9768, 0.1216], ["Mo", 0.5731, 0.6436, 0.0584], ["S", 0.2383, 0.3101, 0.993], ["S", 0.2387, 0.3082, 0.1212], ["Mo", 0.7389, 0.9761, 0.0583], ["S", 0.4072, 0.6445, 0.9957], ["S", 0.4053, 0.6418, 0.1226], ["Mo", 0.5715, 0.1416, 0.0575], ["S", 0.2365, 0.8055, 0.9951], ["S", 0.2375, 0.809, 0.1226], ["Mo", 0.7391, 0.4764, 0.0575], ["S", 0.4047, 0.141, 0.9934], ["S", 0.4048, 0.1422, 0.1211], ["Mo", 0.9058, 0.8094, 0.0579], ["S", 0.5725, 0.4773, 0.9936], ["S", 0.5722, 0.4755, 0.1207], ["Mo", 0.9053, 0.3085, 0.0578], ["S", 0.5716, 0.9742, 0.9945], ["S", 0.5727, 0.9771, 0.1225], ["O", 0.7174, 0.1427, 0.8825], ["Dy", 0.3168, 0.1604, 0.5905], ["O", 0.8252, 0.6155, 0.4043], ["O", 0.5208, 0.3928, 0.3549], ["O", 0.387, 0.673, 0.4014], ["Hf", 0.2584, 0.954, 0.3535], ["O", 0.2918, 0.558, 0.8805], ["O", 0.8387, 0.6231, 0.6646], ["Dy", 0.2862, 0.8999, 0.7203], ["Dy", 0.6744, 0.9338, 0.4895], ["O", 0.0727, 0.4526, 0.3788], ["O", 0.2744, 0.1434, 0.3386], ["Hf", 0.971, 0.5465, 0.6471], ["O", 0.7461, 0.1404, 0.7644], ["Hf", 0.8574, 0.8091, 0.4243], ["Dy", 0.0429, 0.1147, 0.5], ["O", 0.7592, 0.8028, 0.3575], ["O", 0.1472, 0.8287, 0.8004], ["O", 0.9349, 0.1807, 0.6643], ["O", 0.0021, 0.6531, 0.5761], ["O", 0.0056, 0.5577, 0.8322], ["O", 0.1408, 0.2704, 0.2925], ["Dy", 0.3623, 0.2238, 0.7346], ["O", 0.519, 0.8386, 0.5537], ["O", 0.5848, 0.344, 0.4578], ["Dy", 0.2279, 0.4611, 0.4395], ["O", 0.8761, 0.0202, 0.436], ["Dy", 0.5481, 0.6173, 0.3832], ["Hf", 0.1813, 0.8971, 0.4866], ["O", 0.3316, 1.0, 0.4275], ["Dy", 0.8715, 0.242, 0.4224], ["O", 0.8273, 0.9905, 0.5556], ["O", 0.5855, 0.8534, 0.3072], ["O", 0.422, 0.3937, 0.5784], ["O", 0.5098, 0.1609, 0.5628], ["O", 0.0914, 0.9972, 0.6109], ["O", 0.3781, 0.7937, 0.7784], ["Dy", 0.4926, 0.5937, 0.5292], ["O", 0.2752, 0.9002, 0.5536], ["O", 0.7418, 0.1541, 0.504], ["O", 0.6788, 0.6849, 0.5851], ["Dy", 0.9976, 0.322, 0.7341], ["O", 0.6942, 0.9178, 0.8281], ["Dy", 0.6283, 0.8365, 0.631], ["O", 0.3851, 0.9184, 0.884], ["O", 0.1171, 0.6943, 0.4596], ["Dy", 0.0347, 0.0953, 0.3535], ["Dy", 0.5498, 0.0017, 0.8166], ["O", 0.2565, 0.5222, 0.5332], ["O", 0.2414, 0.1129, 0.5029], ["O", 0.9831, 0.8659, 0.5005], ["Hf", 0.8674, 0.1791, 0.5879], ["Dy", 0.3425, 0.6343, 0.7102], ["O", 0.4669, 0.0975, 0.7599], ["O", 0.9623, 0.0781, 0.7639], ["O", 0.665, 0.7333, 0.4656], ["O", 0.427, 0.8438, 0.6638], ["Hf", 0.6929, 0.3953, 0.3873], ["O", 0.1598, 0.0183, 0.7256], ["O", 0.0789, 0.2343, 0.5763], ["Dy", 0.9096, 0.793, 0.5916], ["O", 0.5761, 0.6879, 0.7118], ["Dy", 0.0886, 0.9951, 0.8133], ["Hf", 0.0393, 0.0685, 0.6761], ["O", 0.1308, 0.4785, 0.6537], ["Hf", 0.4531, 0.9693, 0.5963], ["O", 0.6616, 0.1994, 0.3819], ["Dy", 0.6484, 0.0772, 0.3096], ["O", 0.0589, 0.9136, 0.3901], ["O", 0.412, 0.9558, 0.3112], ["O", 0.2408, 0.2615, 0.6651], ["O", 0.4223, 0.4632, 0.4518], ["O", 0.399, 0.5341, 0.3119], ["O", 0.8622, 0.4526, 0.3339], ["O", 0.6701, 0.0748, 0.6264], ["O", 0.1713, 0.5687, 0.2571], ["O", 0.1107, 0.6857, 0.7013], ["O", 0.42, 0.5936, 0.6303], ["Dy", 0.9964, 0.363, 0.2927], ["O", 0.9908, 0.3194, 0.8258], ["Dy", 0.7567, 0.8506, 0.7556], ["Dy", 0.5953, 0.5358, 0.6555], ["O", 0.026, 0.3192, 0.4872], ["Hf", 0.3475, 0.339, 0.2979], ["O", 0.8651, 0.4099, 0.7106], ["O", 0.1568, 0.7424, 0.3421], ["O", 0.7877, 0.2307, 0.2457], ["O", 0.8669, 0.4326, 0.4534], ["O", 0.8745, 0.159, 0.3388], ["O", 0.8439, 0.8944, 0.6679], ["O", 0.2256, 0.4432, 0.7618], ["O", 0.4206, 0.3176, 0.2282], ["Hf", 0.0045, 0.5956, 0.3885], ["Dy", 0.3671, 0.2401, 0.4312], ["Dy", 0.6485, 0.2049, 0.7005], ["O", 0.3893, 0.0659, 0.6553], ["O", 0.8827, 0.7871, 0.7936], ["Hf", 0.2416, 0.4131, 0.6076], ["Dy", 0.9483, 0.6482, 0.7641], ["O", 0.5672, 0.3544, 0.6982], ["O", 0.16, 0.2363, 0.4183], ["Dy", 0.1982, 0.3448, 0.8424], ["Dy", 0.0457, 0.5224, 0.5203], ["Dy", 0.6906, 0.3119, 0.5231], ["O", 0.0239, 0.1115, 0.873], ["Hf", 0.8643, 0.1131, 0.8365], ["O", 0.8759, 0.3736, 0.585], ["O", 0.2797, 0.2145, 0.8145], ["Dy", 0.2323, 0.7177, 0.846], ["Dy", 0.3488, 0.7142, 0.3183], ["H", 0.7575, 0.2682, 0.2165], ["H", 0.4956, 0.3897, 0.2069], ["H", 0.6636, 0.838, 0.3195], ["H", 0.1371, 0.6251, 0.2402], ["H", 0.3917, 0.9799, 0.9131], ["H", 0.7446, 0.2385, 0.8908], ["H", 0.9847, 0.4588, 0.8344], ["H", 0.3785, 0.6036, 0.9008]]}, "definitions": "The barrier for holes is the channel's valence edge less the insulator's, and that for electrons is the insulator's conduction edge less the channel's. By our own rule, the glass's valence edge passes over one filled level for every 20 anions, which in oxides usually puts it 0.2 to 0.7 eV under the highest, and with nitrogen can put it further. Its conduction edge passes over up to as many empty levels that are spread over fewer than ten atoms.", "run_times": ["r²SCAN and HSE06 on the channel in our DFT code, 2 runs (3 to 12 atoms): 8 to 30 s each on 16 vCPUs (AMD EPYC, Intel Xeon).", "melt, quench and vibrations of the glass with PET-MAD, 6 runs (98 atoms): 1,525 to 2,389 s each on 4 vCPUs (AMD EPYC).", "r²SCAN relaxation of the glass in our DFT code, 6 runs (98 atoms): 122 to 829 s each on 16 vCPUs (AMD EPYC).", "levels of the glass in our DFT code, once with HSE06 and twice with dielectric-dependent PBE0, 6 runs (98 atoms): 315 to 816 s each on 16 vCPUs (AMD EPYC, Intel Xeon).", "melt and quench of the film with PET-MAD, 16 runs (118 atoms): 1,806 to 2,232 s each on 4 vCPUs (AMD EPYC).", "relaxation of the sheet on the film with PET-MAD and D3, 16 runs (154 atoms): 450 to 944 s each on 4 vCPUs (AMD EPYC).", "r²SCAN+rVV10 relaxation of the stack in our DFT code, 16 runs (154 atoms): 80 to 267 s each on 16 vCPUs (AMD EPYC, Intel Xeon)."]}